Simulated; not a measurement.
{"formula": "Ta5Mo4Fe", "space_group": "P4/mmm", "property": "magnetic ground state among collinear orders", "method": {"name": "r²SCAN", "program": "dft", "known_error": "On metals of V to Ni other than oxides and halides in our tests, it told rightly whether a magnet has a net moment or is an antiferromagnet in 82 of 96, made strong magnets' net moments 14% too large on average, and gave moments to 13 of 22 that have no magnetic order. Its competing phases and elements may have used any of our builds. Put on one zero, their energies agreed within 0.13 meV per atom in nine of ten, but about one magnetic run in fifty ended in another state."}, "notes": ["The moments are spins alone, and a site's is that within a sphere whose radius is about 0.4 of its atom's shortest bond.", "A label such as Ta3 counts that element's sites, in the structure's order.", "The values with spin–orbit coupling rest on a further run, with no atom moved and the spins started along c. All the others leave it out.", "r²SCAN puts the magnetic metals Cr, Fe and Co too low in energy beside many of their compounds, so one that has been made can seem unstable, most of all where that element is among its competing phases.", "Plain r²SCAN's moments in the antiferromagnetic metals that we tested were about right where the measured ones are large, but 1 to 2 μB too high where those are about 2 μB or less. Plain r²SCAN also gives moments, small or large, to many metals that have no magnetic order."], "caution": "Some of these results are doubtful; see the notes after them.", "values": {"magnetic_order": "antiferromagnetic", "kind_of_order_is_decided_in_this_method": false, "net_moment_μB_per_formula_unit": 0.0, "site_moments_μB": {"Ta3": [0.25, -0.25], "Fe": [1.82, -1.82]}, "with_spin_orbit": {"sizes_of_spin_moments_μB": {"Ta": {"from": 0.0, "to": 0.25}, "Fe": 1.81}}, "without_it_on_the_same_k_points": {"sizes_of_spin_moments_μB": {"Ta": {"from": 0.0, "to": 0.25}, "Fe": 1.8}}, "list_of_orders": [{"order": "the ground state's order (spins opposed in none of the Fe–Fe pairs at 3.20 Å and all at 15.87 Å)", "energy_meV_per_magnetic_atom": -6.4}, {"order": "spins opposed in none of the Fe–Fe pairs at 3.20 Å and half at 15.87 Å", "energy_meV_per_magnetic_atom": -2.5}, {"order": "parallel spins", "energy_meV_per_magnetic_atom": 0}, {"order": "spins opposed in 1/4 of the Fe–Fe pairs at 3.20 Å and none at 15.87 Å", "energy_meV_per_magnetic_atom": 62}, {"order": "spins opposed in all of the Fe–Fe pairs at 3.20 Å and none at 15.87 Å", "energy_meV_per_magnetic_atom": 181}]}, "structure": {"cell": {"a": 3.199, "c": 15.869}, "sites": [["Ta", "1a", 0, 0, 0], ["Ta", "2g", 0, 0, 0.2039], ["Ta", "2g", 0, 0, 0.4051], ["Mo", "2h", 0.5, 0.5, 0.1016], ["Mo", "2h", 0.5, 0.5, 0.3057], ["Fe", "1d", 0.5, 0.5, 0.5]], "relaxed_in": "r²SCAN", "starting_structure": "a calculated one from the Alexandria database"}, "ground_state": {"method": "r²SCAN", "program": "dft", "energy_above_hull_meV_per_atom": 19}, "notes_on_the_results": {"notes": ["By their coarse meshes of k-points, the list's energies can be several meV off.", "The magnetic order is undecided, since the lowest states are too close to rank with confidence. One of them has a net moment of 0.7 μB per formula unit, and the values are for another. Spins are parallel out to 14.31 Å, and opposed in all of the Fe–Fe pairs at 15.87 Å and in none at 15.99 Å. The spins form alternating (001) layers, 15.9 Å apart.", "This is the lowest state found from 14 collinear starts. The list's distances and energies, per Fe, are from rougher runs with fewer k-points, on the structure relaxed from parallel spins. With the full k-points, and relaxed only where that promised a gain, this state lies 1.6 meV per Fe below parallel spins. Relaxing this order promised next to no gain, so its structure is the one to which the parallel start relaxed. The list leaves out further states, from +99 up."]}}